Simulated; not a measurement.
{"formula": "CeNCl", "space_group": "R-3m", "property": "one free layer's structure and bands, and the energy to peel it off the crystal", "method": {"name": "r²SCAN+rVV10, with HSE06 for the gap that is marked so", "program": "dft", "known_error": "In our tests its exfoliation energies lay within the wide scatter of measurements for three crystals and 35% under the one measurement for a fourth, the gaps of 11 monolayers were on average a fifth narrower than tunnelling spectra give on a substrate (which itself narrows them), and the ionisation energies of three dichalcogenides were within 0.15 eV of the usual values on a substrate, so that with the narrow gaps their affinities came out 0.4 to 0.6 eV too large, while wide-gap BN's ionisation energy was 1.5 eV too small. Those tests were all without HSE06."}, "notes": ["The layer's values leave out spin–orbit coupling.", "The shortest contact between the crystal's layers is Cl–Cl.", "The layer was relaxed with about 14 Å of vacuum between its images, keeping its symmetry, and wasn't tested for distortions or unstable vibrations. Its cell is converged to about 0.3% by its stress, with any steps made between relaxations in fixed cells.", "The space group and the ground state are the bulk crystal's, as are the sizes of the errors in the later notes, though their warnings about the method hold for the layer too.", "The remaining notes are on the crystal's structure and ground state.", "The gap in r²SCAN+rVV10 is typically 20 to 30% too narrow, by our tests."], "caution": "Some of these results are doubtful; see the notes after them.", "structure": {"free_layer": {"layer_group_in_its_standard_setting": "p-3m1", "cell": {"a": 3.891, "b": 3.891, "gamma": 120.0}, "columns": ["element", "x", "y", "height_Å"], "atoms": [["Ce", 0.3333, 0.6667, -1.429], ["Ce", 0.6667, 0.3333, 1.429], ["N", 0.6667, 0.3333, -0.852], ["N", 0.3333, 0.6667, 0.852], ["Cl", 0.0, 0.0, -3.235], ["Cl", 0.0, 0.0, 3.235]], "relaxed_in": "r²SCAN+rVV10"}, "bulk_crystal": {"cell": {"a": 3.891, "c": 28.073}, "sites": [["Ce", "6c", 0, 0, 0.2175], ["N", "6c", 0, 0, 0.1363], ["Cl", "6c", 0, 0, 0.385]], "relaxed_in": "r²SCAN+rVV10", "starting_structure": "a calculated one from the Alexandria database"}}, "values": {"exfoliation_energy_meV_per_Å2": 14.2, "exfoliation_energy_meV_per_atom": 31, "layer_band_gap_eV": 1.22, "layer_gap_is_direct": null, "layer_least_direct_gap_eV": 1.27, "layer_least_direct_gap_at": "K", "layer_band_gap_hse06_eV": 2.2, "layer_ionisation_energy_eV": 6.7, "layer_electron_affinity_eV": 5.48, "layer_magnetic_order": "none", "layer_thickness_between_outermost_nuclei_Å": 6.47, "layer_strain_when_freed_percent": 0.0, "layer_spacing_in_the_crystal_Å": 9.36, "shortest_contact_between_layers_Å": 3.67}, "ground_state": {"method": "r²SCAN+rVV10", "program": "dft", "energy_above_hull_meV_per_atom": 61, "magnetic_order": "none"}, "notes_on_the_results": {"notes": ["The layer's gap comes out indirect, with its valence top at K and its conduction bottom at Γ, but by under 0.1 eV, too little for the method to settle.", "In HSE06, by the DFT code, at the same positions and without spin–orbit coupling, the layer's gap is 2.20 eV, direct or nearly so. The crystal's gap in HSE06 is 2.19 eV.", "The remaining notes are on the crystal's structure and ground state.", "The crystal lies 61 meV per atom above another structure of this formula, one built by analogy with a form of UNCl, in space group P4/nmm."]}, "run_times": {"this_property": ["r²SCAN+rVV10 single point, 6 runs (6 atoms): from 3 s to 5 s (both of those: 108 k-points) on 4 vCPUs (AMD EPYC), summing to 20 s.", "r²SCAN+rVV10 relaxation in a fixed cell, 2 runs (6 atoms, 36 k-points, cell with vacuum): 4 s (3 steps) and 6 s (5 steps) on 4 vCPUs (AMD EPYC).", "r²SCAN+rVV10 single point with band energies, 3 runs (6 atoms, 36 k-points, cell with vacuum): from 5 s (bands at 29 k-points) to 6 s (bands at 41 k-points) on 4 vCPUs (AMD EPYC), summing to 17 s.", "HSE06 single point with band energies, 2 runs (6 atoms, bands at 3 k-points): 40 s (98 k-points, cell with vacuum) and 40 s (121 k-points) on 16 vCPUs (AMD EPYC).", "Together these used 24 vCPU-minutes."]}}